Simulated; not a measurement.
{"series": "Core levels after adsorption of compounds of Ta on Ru(0001), with a quarter layer of O in hcp hollows (2×2)", "what_changes": "the ligands", "about": "These values are gathered from the members' own records, and the series may have further members that aren't given here. A pair of members is compared in the methods that have both. The methods disagree on it if two put it in opposite orders, each by more than any stated margin, and it's otherwise too close to tell if one is within that margin. Signs are counted likewise. A percentage is null where the mean size is within the margin. Agreement between methods doesn't show that they're right.", "quantities": [{"quantity": "Ta 4f7/2 binding energy from the Fermi level, in eV", "methods_and_checks": ["Plane-wave PAW DFT in VASP 6.6.1, as the difference of total energies with and without a core hole, corrected on a surface for the hole's periodic images. Each functional takes the same structure, which r²SCAN+rVV10 in our DFT code relaxed, mostly from a learned potential's proposal. Each element's binding energies are tied to one measured line, so the functionals' agreement on their size shows little, and it's their changes between members that test them. The runs have a frozen core, and on our test molecules r²SCAN's 2p shifts of Al, Si, P and S were on average 6 to 7% larger than all-electron PySCF's, by up to 0.6 eV, and some metals' were off by as large a share or more. A small shift whose initial- and final-state parts nearly cancel can be off by a larger one. A member with unlike atoms of an element gives the sort that its note names. Unless the quantity names an element, that atom can be of another element from one member to the next, as the one that binds comes first. Outside metals each face has its own zero, its vacuum level, so a change of binding energy between faces includes that of their potentials, and spectra wouldn't show it as it stands. Members can differ in their site and coverage, and their own records have the known errors."], "members": [{"member": "TaF5", "note": "4f7/2 of Ta in TaF5, bonded to 5 F, and to O of the surface; its sort is unchecked against measurements", "r²SCAN": 26.6, "RPBE": 26.19, "PBEsol": 26.03}, {"member": "TaCl5", "note": "4f7/2 of Ta in TaCl5, bonded to 5 Cl, and to O of the surface; its sort is unchecked against measurements", "r²SCAN": 24.78, "RPBE": 24.48, "PBEsol": 24.39}, {"member": "Ta(NMe2)5", "note": "4f7/2 of Ta in Ta(NMe2)5, bonded to 5 N; its sort is unchecked against measurements", "r²SCAN": 24.53, "RPBE": 24.25, "PBEsol": 24.03}], "agreement": {"margin": 0.1, "all methods": {"on_each_member's_sign": {"agree": 3, "disagree": 0}, "on_each_pair's_order": {"agree": 3, "disagree": 0}}, "RPBE against r²SCAN": {"on_each_member's_sign": {"agree": 3, "disagree": 0}, "on_each_pair's_order": {"agree": 3, "disagree": 0}, "mean_difference": -0.33, "mean_absolute_difference_as_percent_of_the_mean_size": 1.3, "mean_absolute_difference_in_changes_between_members_as_percent_of_their_mean_size": 6.3}, "PBEsol against r²SCAN": {"on_each_member's_sign": {"agree": 3, "disagree": 0}, "on_each_pair's_order": {"agree": 3, "disagree": 0}, "mean_difference": -0.487, "mean_absolute_difference_as_percent_of_the_mean_size": 1.9, "mean_absolute_difference_in_changes_between_members_as_percent_of_their_mean_size": 8.7}}}, {"quantity": "shift of the named atom's line from the free molecule's, in eV", "methods_and_checks": ["Plane-wave PAW DFT in VASP 6.6.1, as the difference of total energies with and without a core hole, corrected on a surface for the hole's periodic images. Each functional takes the same structure, which r²SCAN+rVV10 in our DFT code relaxed, mostly from a learned potential's proposal. Each element's binding energies are tied to one measured line, so the functionals' agreement on their size shows little, and it's their changes between members that test them. The runs have a frozen core, and on our test molecules r²SCAN's 2p shifts of Al, Si, P and S were on average 6 to 7% larger than all-electron PySCF's, by up to 0.6 eV, and some metals' were off by as large a share or more. A small shift whose initial- and final-state parts nearly cancel can be off by a larger one. A member with unlike atoms of an element gives the sort that its note names. Unless the quantity names an element, that atom can be of another element from one member to the next, as the one that binds comes first. Outside metals each face has its own zero, its vacuum level, so a change of binding energy between faces includes that of their potentials, and spectra wouldn't show it as it stands. Members can differ in their site and coverage, and their own records have the known errors."], "members": [{"member": "TaF5", "note": "4f7/2 of Ta in TaF5, bonded to 5 F, and to O of the surface; counted from free TaF5's Ta bonded to 5 F; its sort is unchecked against measurements", "r²SCAN": -4.17, "RPBE": -4.12, "PBEsol": -4.0}, {"member": "TaCl5", "note": "4f7/2 of Ta in TaCl5, bonded to 5 Cl, and to O of the surface; counted from free TaCl5's Ta bonded to 5 Cl; its sort is unchecked against measurements", "r²SCAN": -3.85, "RPBE": -3.8, "PBEsol": -3.56}, {"member": "Ta(NMe2)5", "note": "4f7/2 of Ta in Ta(NMe2)5, bonded to 5 N; counted from free Ta(NMe2)5's Ta bonded to 5 N; its sort is unchecked against measurements", "r²SCAN": 0.37, "RPBE": 0.26, "PBEsol": 0.44}], "agreement": {"margin": 0.1, "all methods": {"on_each_member's_sign": {"agree": 3, "disagree": 0}, "on_each_pair's_order": {"agree": 3, "disagree": 0}}, "RPBE against r²SCAN": {"on_each_member's_sign": {"agree": 3, "disagree": 0}, "on_each_pair's_order": {"agree": 3, "disagree": 0}, "mean_difference": -0.00333, "mean_absolute_difference_as_percent_of_the_mean_size": 2.5, "mean_absolute_difference_in_changes_between_members_as_percent_of_their_mean_size": 3.5}, "PBEsol against r²SCAN": {"on_each_member's_sign": {"agree": 3, "disagree": 0}, "on_each_pair's_order": {"agree": 3, "disagree": 0}, "mean_difference": 0.177, "mean_absolute_difference_as_percent_of_the_mean_size": 6.3, "mean_absolute_difference_in_changes_between_members_as_percent_of_their_mean_size": 4.8}}}, {"quantity": "shift from the substrate's own line, of a surface atom that the species has changed, in eV", "methods_and_checks": ["Plane-wave PAW DFT in VASP 6.6.1, as the difference of total energies with and without a core hole, corrected on a surface for the hole's periodic images. Each functional takes the same structure, which r²SCAN+rVV10 in our DFT code relaxed, mostly from a learned potential's proposal. Each element's binding energies are tied to one measured line, so the functionals' agreement on their size shows little, and it's their changes between members that test them. The runs have a frozen core, and on our test molecules r²SCAN's 2p shifts of Al, Si, P and S were on average 6 to 7% larger than all-electron PySCF's, by up to 0.6 eV, and some metals' were off by as large a share or more. A small shift whose initial- and final-state parts nearly cancel can be off by a larger one. A member with unlike atoms of an element gives the sort that its note names. Unless the quantity names an element, that atom can be of another element from one member to the next, as the one that binds comes first. Outside metals each face has its own zero, its vacuum level, so a change of binding energy between faces includes that of their potentials, and spectra wouldn't show it as it stands. Members can differ in their site and coverage, and their own records have the known errors."], "members": [{"member": "TaF5", "note": "3d5/2 of surface Ru bonded to 9 Ru, and to F of the species; its sort is unchecked against measurements", "r²SCAN": -0.3, "RPBE": -0.29, "PBEsol": -0.25}, {"member": "TaCl5", "note": "3d5/2 of surface Ru bonded to O and 9 Ru, and to Cl of the species; its sort is unchecked against measurements", "r²SCAN": 0.14, "RPBE": 0.13, "PBEsol": 0.14}, {"member": "Ta(NMe2)5", "note": "3d5/2 of surface Ru bonded to H and 9 Ru; its sort is unchecked against measurements", "r²SCAN": -0.44, "RPBE": -0.42, "PBEsol": -0.39}], "agreement": {"margin": 0.1, "all methods": {"on_each_member's_sign": {"agree": 3, "disagree": 0}, "on_each_pair's_order": {"agree": 3, "disagree": 0}}, "RPBE against r²SCAN": {"on_each_member's_sign": {"agree": 3, "disagree": 0}, "on_each_pair's_order": {"agree": 3, "disagree": 0}, "mean_difference": 0.00667, "mean_absolute_difference_as_percent_of_the_mean_size": 4.5, "mean_absolute_difference_in_changes_between_members_as_percent_of_their_mean_size": 5.2}, "PBEsol against r²SCAN": {"on_each_member's_sign": {"agree": 3, "disagree": 0}, "on_each_pair's_order": {"agree": 3, "disagree": 0}, "mean_difference": 0.0333, "mean_absolute_difference_as_percent_of_the_mean_size": 11.4, "mean_absolute_difference_in_changes_between_members_as_percent_of_their_mean_size": 8.6}}}]}